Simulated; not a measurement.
{"formula": "Ce2CoIn8", "space_group": "P4/mmm", "property": "magnetic ground state among collinear orders", "method": {"name": "r²SCAN", "program": "dft", "known_error": "On compounds of Ce, Yb and the actinides in our tests, it told rightly whether a magnet has a net moment or is an antiferromagnet in 29 of 41, and gave moments to 30 of 43 that have no magnetic order."}, "notes": ["The moments are spins alone, and a site's is that within a sphere whose radius is about 0.4 of its atom's shortest bond.", "r²SCAN leaves the 4f electron of trivalent Ce at the Fermi level, which can make an insulator a metal. A partly filled 4f shell has several states in r²SCAN, and a calculation can end in one that is up to 0.1 eV per atom above the lowest.", "r²SCAN can give a metal moments that are too large, or that the real one lacks, and can choose the wrong order.", "The moment on Ce is the spin alone, without the orbital moment, which opposes the spin and is usually larger."], "caution": "Some of these results are doubtful; see the notes after them.", "values": {"magnetic_order": "antiferromagnetic", "kind_of_order_is_decided_in_this_method": true, "net_moment_μB_per_formula_unit": 0.0, "site_moments_μB": {"Ce": [0.98, -0.98], "Co": [1.07, -1.07]}, "list_of_orders": [{"order": "the ground state's order (spins opposed in all of the Co–Co pairs at 4.65 Å, all of the Ce–Ce pairs at 4.65 Å and none at 4.76 Å)", "energy_meV_per_magnetic_atom": -26}, {"order": "spins opposed in all of the Co–Co pairs at 4.65 Å, all of the Ce–Ce pairs at 4.65 Å and all at 4.76 Å", "energy_meV_per_magnetic_atom": -21}, {"order": "spins opposed in all of the Ce–Ce pairs at 4.65 Å and all at 4.76 Å (no moment on Co)", "energy_meV_per_magnetic_atom": -12.0}, {"order": "parallel spins (0.1 μB on Co)", "energy_meV_per_magnetic_atom": 0}]}, "structure": {"cell": {"a": 4.657, "c": 12.237}, "sites": [["Ce", "2g", 0, 0, 0.3044], ["Co", "1a", 0, 0, 0], ["In", "2e", 0, 0.5, 0.5], ["In", "2h", 0.5, 0.5, 0.3064], ["In", "4i", 0, 0.5, 0.1174]], "relaxed_in": "r²SCAN", "starting_structure": "a measured one from the Crystallography Open Database"}, "measured": ["Measurements find no magnetic order (paramagnetic down to its superconducting transition at 0.4 K; quoted by Kaczorowski et al., arXiv:1001.4607, 2010)."], "ground_state": {"method": "r²SCAN", "program": "dft", "energy_above_hull_meV_per_atom": 0}, "notes_on_the_results": {"notes": ["By their coarse meshes of k-points, the list's energies can be several meV off.", "Co spins are opposed in all of the Co–Co pairs at 4.66 Å and in none at 6.59 Å. Ce spins are opposed in all of the Ce–Ce pairs at 4.66 Å and in none at 4.79 Å. The spins form alternating (110) layers, 3.3 Å apart.", "This is the lowest state found from 13 collinear starts. The list's distances and energies, per Ce or Co atom, are from rougher runs with fewer k-points, on the structure relaxed from parallel spins. With the two compared states relaxed and with the full k-points, this state lies 21 meV per Ce or Co atom below the state that parallel spins led to. The list leaves out further states, from −9.9 up."]}}